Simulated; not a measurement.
{"formula": "NaAuO2", "space_group": "Cmcm", "property": "dielectric response", "method": {"name": "r²SCAN perturbation theory, at 0 K", "program": "dft", "known_error": "In our tests against measurements, in r²SCAN, electronic permittivities under 5, in transition metals' compounds, were typically 10% off (4 crystals), and static ones under 20 were 4% off (85, mostly measured at room temperature)."}, "notes": ["In our tests on crystals that have gaps under 1.5 eV and no Pb or Bi, the electronic permittivity was up to 40% off.", "The indices and the reflectance, at normal incidence, hold well below the gap and above the vibrations, and the polarisability is by Clausius and Mossotti's relation. A single permittivity is a mean over directions, and the single index and the reflectance follow from the mean electronic permittivity. The principal indices are listed lowest first, and the birefringence is their spread.", "Tensors have x along a and y in the plane of a and b, and a Born tensor is that of the atom at its site's listed position, with a row for each direction of the field.", "The listed frequencies are harmonic, at Γ and transverse, with each degenerate set given once. Stability away from Γ wasn't calculated.", "The values leave out spin–orbit coupling.", "The remaining notes are on the crystal's structure and ground state.", "A real form can lie above another if it is made at high pressure or temperature. DFT can also misrank two forms, as r²SCAN puts rutile above anatase, and hcp Co above bcc.", "In our tests on compounds of Rh, Ir, Pd, Pt or Au with oxygen or a halogen, the gap in r²SCAN was typically 30 to 50% narrower than HSE06's, which may itself be too wide."], "caution": "Some of these results are doubtful; see the notes after them.", "structure": {"cell": {"a": 3.549, "b": 11.238, "c": 5.885}, "sites": [["Na", "4c", 0, 0.2163, 0.25], ["Au", "4c", 0, 0.4967, 0.25], ["O", "8f", 0, 0.3786, 0.5069]], "relaxed_in": "r²SCAN", "starting_structure": "a calculated one from the Materials Project"}, "values": {"static_permittivity": 7.42, "electronic_permittivity": 4.01, "ionic_permittivity": 3.4, "refractive_index": 2.0, "principal_refractive_indices": [1.691, 1.817, 2.426], "birefringence": 0.735, "reflectance_below_the_gap": 0.112, "electronic_polarisability_Å3_per_formula_unit": 7.02, "static_permittivity_tensor": [[5.4, 0, 0], [0, 5.88, 0], [0, 0, 11.0]], "electronic_permittivity_tensor": [[2.86, 0, 0], [0, 3.3, 0], [0, 0, 5.89]], "born_charges_e": [{"site": "Na", "mean": 1.21, "tensor": [[1.04, 0, 0], [0, 1.54, 0], [0, 0, 1.06]]}, {"site": "Au", "mean": 2.06, "tensor": [[0.22, 0, 0], [0, 1.26, 0], [0, 0, 4.72]]}, {"site": "O", "mean": -1.64, "tensor": [[-0.63, 0, 0], [0, -1.4, 0.04], [0, -0.09, -2.89]]}], "infrared_active_frequencies_cm-1": [120, 130, 221, 283, 498, 557, 584, 613], "permittivity_that_each_adds": [0.63, 0.65, 0.66, 0.2, 0.08, 1.0, 0.18, 0.02], "other_optical_frequencies_cm-1": [77, 93, 96, 154, 161, 181, 205, 258, 281, 531, 543, 582, 598], "highest_polar_longitudinal_frequency_cm-1": 690}, "ground_state": {"method": "r²SCAN", "program": "dft", "energy_above_hull_meV_per_atom": 51, "magnetic_order": "none"}, "notes_on_the_results": {"notes": ["The k-mesh may be coarse for the vibrations. It wasn't refined further, since a small error in their forces would change the static permittivity by under 4%.", "Of the 3.40 that the ions add to the mean permittivity, 1.00 comes from the vibration at 557 cm⁻¹ (kinetic energy 88% O and 12% Au), 0.66 from that at 221 cm⁻¹ (91% Na) and 0.65 from that at 130 cm⁻¹ (89% Na and 11% Au). The lowest vibration that adds 0.1 or more is at 120 cm⁻¹ (91% Na), and adds 0.63. The polar vibrations' mean frequency, weighted by what each adds and taken over inverse squares, is 183 cm⁻¹.", "The lowest optical vibration's kinetic energy is 100% O, and the highest one's 99% O.", "The structure's symmetry forbids piezoelectricity.", "The remaining notes are on the crystal's structure and ground state.", "The crystal lies 51 meV per atom above another structure of this formula, one built by analogy with a form of NaAuSe₂, in space group P2_1/c."]}, "run_times": {"this_property": ["r²SCAN DFPT Γ-point phonons, permittivity and Born charges with their ground state (8 atoms, 144 k-points, further k-points of its own for the field's response): 19 s on 16 vCPUs (AMD EPYC)."]}}